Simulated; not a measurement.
{"material": "amorphous Ga₀.₉La₀.₁O₁.₅ on 4H-SiC", "family": "amorphous insulators on GaN and silicon carbide", "design": {"channel": "4H-SiC", "host": "Ga", "guest": "La", "share": 0.1, "nitrogen": 0}, "what": "one periodic stack of amorphous Ga₀.₉La₀.₁O₁.₅ and 4H-SiC(0001), with two interfaces", "formula": "Ga40La4C120H24O78Si120", "method": "Quenched from the melt with the learned potential PET-MAD, and partly relaxed in r²SCAN with the channel's inner planes held. The barriers use this stack's line-up, HSE06 edges for the channel, and dielectric-dependent PBE0 edges for the vibrating glass. The channel is two mirrored halves, whose backs are capped with hydrogen and face each other across a gap.", "check_against_measurements": {"summary": "Barriers for holes were compared with 18 photoemission values from three groups, mostly of simple oxides on GaN. A change of insulator within one group's values was 0.63 eV off, against 1.03 eV for predicting no change, but among the metal oxides alone it was hardly better than predicting no change. Barriers for electrons failed the same check (1.6 eV off, no better than no change), and oxynitrides, the interface's own dipole and the other properties are unchecked.", "properties": {"barrier for holes": {"bar": "missed, with an error in a change of 0.63 eV, where 0.5 was allowed and predicting no change gives 1.03", "least_change_taken_as_resolved": "0.65 eV"}}, "failed": {"barrier for electrons": "an error in a change of 1.63 eV, against a bar of 0.50 and 1.60 for predicting no change"}}, "known_limit": "Against 12 measured cases on GaN and SiC, ten of this method's conduction edges were within about 0.8 eV, as often high as low. MgO's was about 3 eV too low, and that of an oxide of Al and Ti 1.5 eV too high. So a change in the barrier for electrons between insulators was no better than predicting none.", "caveats": ["By our own rule, a cell is partly crystallised if its cations' strongest Bragg peak is over half a perfect crystal's. Glassy ones have 0.15 to 0.4 of it, and some lie between.", "The hybrid's gaps of these glasses can miss those of real films by about 2 eV either way. Silica's is 9.9 eV against a measured 8.9 (Afanas'ev and Stesmans, 2000), and MgO's barriers on GaN are 2.3 eV for holes and 0.1 for electrons, against a measured 1.2 and 2.8 (Supardan and colleagues, 2019)."], "quench_ps": 13.8, "partly_crystallised": false, "strongest_bragg_peak_of_the_cations": 0.252, "barriers_ev": {"electrons": -0.756, "holes": 2.542}, "r2scan_gap_at_one_k_point_ev": 1.777, "largest_force_left_ev_angstrom": 0.08, "structure_from_learned_potential": {"lattice_angstrom": [[9.228, 5.328, 0.0], [-9.228, 5.328, 0.0], [0.0, 0.0, 44.443]], "sites_fractional": [["Si", 0.0003, 0.5041, 0.6168], ["Si", 0.1686, 0.8381, 0.6185], ["Si", 0.001, 0.0033, 0.6158], ["Si", 0.1689, 0.336, 0.6148], ["Si", 0.336, 0.6707, 0.6176], ["Si", 0.3325, 0.1672, 0.6159], ["Si", 0.5016, 0.5055, 0.6164], ["Si", 0.6659, 0.8374, 0.6159], ["Si", 0.499, 0.0016, 0.6165], ["Si", 0.667, 0.3361, 0.6165], ["Si", 0.832, 0.6714, 0.6162], ["Si", 0.837, 0.172, 0.6172], ["C", 0.1688, 0.6711, 0.6039], ["C", 0.3338, 0.0018, 0.6024], ["C", 0.1674, 0.1687, 0.6016], ["C", 0.3345, 0.5043, 0.6024], ["C", 0.4996, 0.8358, 0.6024], ["C", 0.4994, 0.3364, 0.6029], ["C", 0.6663, 0.671, 0.6019], ["C", 0.8335, 0.0035, 0.6027], ["C", 0.6681, 0.1681, 0.6031], ["C", 0.8339, 0.5041, 0.6026], ["C", 0.0022, 0.8363, 0.6029], ["C", 0.0011, 0.3371, 0.6025], ["Si", 0.1672, 0.6677, 0.5607], ["Si", 0.3331, 0.9999, 0.56], ["Si", 0.1668, 0.1668, 0.5595], ["Si", 0.3336, 0.5011, 0.5599], ["Si", 0.4996, 0.8335, 0.5599], ["Si", 0.4998, 0.3339, 0.5602], ["Si", 0.6665, 0.6673, 0.5598], ["Si", 0.8331, 0.0006, 0.56], ["Si", 0.6669, 0.1666, 0.5603], ["Si", 0.8335, 0.5008, 0.5602], ["Si", 0.0007, 0.8337, 0.5603], ["Si", 0.9997, 0.3338, 0.5599], ["C", 0.1667, 0.5, 0.5459], ["C", 0.3333, 0.8333, 0.5459], ["C", 0.1667, 1.0, 0.5459], ["C", 0.3333, 0.3333, 0.5459], ["C", 0.5, 0.6667, 0.5459], ["C", 0.5, 0.1667, 0.5459], ["C", 0.6667, 0.5, 0.5459], ["C", 0.8333, 0.8333, 0.5459], ["C", 0.6667, 1.0, 0.5459], ["C", 0.8333, 0.3333, 0.5459], ["C", 0.0, 0.6667, 0.5459], ["C", 0.0, 0.1667, 0.5459], ["Si", 0.1667, 0.5, 0.5033], ["Si", 0.3333, 0.8333, 0.5033], ["Si", 0.1667, 1.0, 0.5033], ["Si", 0.3333, 0.3333, 0.5033], ["Si", 0.5, 0.6667, 0.5033], ["Si", 0.5, 0.1667, 0.5033], ["Si", 0.6667, 0.5, 0.5033], ["Si", 0.8333, 0.8333, 0.5033], ["Si", 0.6667, 1.0, 0.5033], ["Si", 0.8333, 0.3333, 0.5033], ["Si", 0.0, 0.6667, 0.5033], ["Si", 0.0, 0.1667, 0.5033], ["C", 0.1667, 0.6667, 0.4891], ["C", 0.3333, 0.0, 0.4891], ["C", 0.1667, 0.1667, 0.4891], ["C", 0.3333, 0.5, 0.4891], ["C", 0.5, 0.8333, 0.4891], ["C", 0.5, 0.3333, 0.4891], ["C", 0.6667, 0.6667, 0.4891], ["C", 0.8333, 0.0, 0.4891], ["C", 0.6667, 0.1667, 0.4891], ["C", 0.8333, 0.5, 0.4891], ["C", 0.0, 0.8333, 0.4891], ["C", 0.0, 0.3333, 0.4891], ["Si", 0.1667, 0.6667, 0.4466], ["Si", 0.3333, 0.0, 0.4466], ["Si", 0.1667, 0.1667, 0.4466], ["Si", 0.3333, 0.5, 0.4466], ["Si", 0.5, 0.8333, 0.4466], ["Si", 0.5, 0.3333, 0.4466], ["Si", 0.6667, 0.6667, 0.4466], ["Si", 0.8333, 0.0, 0.4466], ["Si", 0.6667, 0.1667, 0.4466], ["Si", 0.8333, 0.5, 0.4466], ["Si", 0.0, 0.8333, 0.4466], ["Si", 0.0, 0.3333, 0.4466], ["C", 1.0, 0.5, 0.4326], ["C", 0.1667, 0.8333, 0.4326], ["C", 0.0, 0.0, 0.4326], ["C", 0.1667, 0.3333, 0.4326], ["C", 0.3333, 0.6667, 0.4326], ["C", 0.3333, 0.1667, 0.4326], ["C", 0.5, 0.5, 0.4326], ["C", 0.6667, 0.8333, 0.4326], ["C", 0.5, 1.0, 0.4326], ["C", 0.6667, 0.3333, 0.4326], ["C", 0.8333, 0.6667, 0.4326], ["C", 0.8333, 0.1667, 0.4326], ["Si", 1.0, 0.5, 0.39], ["Si", 0.1667, 0.8333, 0.39], ["Si", 0.0, 0.0, 0.39], ["Si", 0.1667, 0.3333, 0.39], ["Si", 0.3333, 0.6667, 0.39], ["Si", 0.3333, 0.1667, 0.39], ["Si", 0.5, 0.5, 0.39], ["Si", 0.6667, 0.8333, 0.39], ["Si", 0.5, 1.0, 0.39], ["Si", 0.6667, 0.3333, 0.39], ["Si", 0.8333, 0.6667, 0.39], ["Si", 0.8333, 0.1667, 0.39], ["C", 0.1667, 0.6667, 0.3758], ["C", 0.3333, 0.0, 0.3758], ["C", 0.1667, 0.1667, 0.3758], ["C", 0.3333, 0.5, 0.3758], ["C", 0.5, 0.8333, 0.3758], ["C", 0.5, 0.3333, 0.3758], ["C", 0.6667, 0.6667, 0.3758], ["C", 0.8333, 0.0, 0.3758], ["C", 0.6667, 0.1667, 0.3758], ["C", 0.8333, 0.5, 0.3758], ["C", 0.0, 0.8333, 0.3758], ["C", 0.0, 0.3333, 0.3758], ["H", 0.1667, 0.6667, 0.3517], ["H", 0.3333, 0.0, 0.3517], ["H", 0.1667, 0.1667, 0.3517], ["H", 0.3333, 0.5, 0.3517], ["H", 0.5, 0.8333, 0.3517], ["H", 0.5, 0.3333, 0.3517], ["H", 0.6667, 0.6667, 0.3517], ["H", 0.8333, 0.0, 0.3517], ["H", 0.6667, 0.1667, 0.3517], ["H", 0.8333, 0.5, 0.3517], ["H", 0.0, 0.8333, 0.3517], ["H", 0.0, 0.3333, 0.3517], ["Si", 0.0003, 0.5009, 0.9997], ["Si", 0.1649, 0.833, 0.9998], ["Si", 0.9979, 0.9987, 0.0008], ["Si", 0.1648, 0.3324, 0.999], ["Si", 0.3317, 0.6685, 0.9987], ["Si", 0.3328, 0.1695, 0.9997], ["Si", 0.5022, 0.5014, 0.9991], ["Si", 0.6636, 0.8336, 0.0006], ["Si", 0.5006, 0.9991, 0.9981], ["Si", 0.6664, 0.3346, 0.9994], ["Si", 0.832, 0.6667, 0.0011], ["Si", 0.8334, 0.1631, 0.9975], ["C", 0.1665, 0.667, 0.0141], ["C", 0.3334, 0.0013, 0.0129], ["C", 0.1652, 0.166, 0.0142], ["C", 0.3342, 0.5014, 0.0126], ["C", 0.4978, 0.8328, 0.0141], ["C", 0.5003, 0.3346, 0.0139], ["C", 0.6658, 0.6673, 0.0142], ["C", 0.8314, 0.9986, 0.0142], ["C", 0.6674, 0.1674, 0.0125], ["C", 0.8328, 0.5001, 0.014], ["C", 0.9988, 0.8326, 0.0145], ["C", 0.9981, 0.3326, 0.0132], ["Si", 0.1669, 0.6667, 0.0564], ["Si", 0.3336, 0.0003, 0.0559], ["Si", 0.1664, 0.1666, 0.0565], ["Si", 0.3336, 0.5004, 0.0558], ["Si", 0.4994, 0.8332, 0.0564], ["Si", 0.5, 0.3335, 0.0564], ["Si", 0.6662, 0.6667, 0.0567], ["Si", 0.8329, 0.0001, 0.0565], ["Si", 0.667, 0.1668, 0.0556], ["Si", 0.8333, 0.4997, 0.0566], ["Si", 0.9999, 0.8332, 0.0568], ["Si", 0.9993, 0.3329, 0.0559], ["C", 0.1667, 0.5, 0.0707], ["C", 0.3333, 0.8333, 0.0707], ["C", 0.1667, 1.0, 0.0707], ["C", 0.3333, 0.3333, 0.0707], ["C", 0.5, 0.6667, 0.0707], ["C", 0.5, 0.1667, 0.0707], ["C", 0.6667, 0.5, 0.0707], ["C", 0.8333, 0.8333, 0.0707], ["C", 0.6667, 1.0, 0.0707], ["C", 0.8333, 0.3333, 0.0707], ["C", 0.0, 0.6667, 0.0707], ["C", 0.0, 0.1667, 0.0707], ["Si", 0.1667, 0.5, 0.1133], ["Si", 0.3333, 0.8333, 0.1133], ["Si", 0.1667, 1.0, 0.1133], ["Si", 0.3333, 0.3333, 0.1133], ["Si", 0.5, 0.6667, 0.1133], ["Si", 0.5, 0.1667, 0.1133], ["Si", 0.6667, 0.5, 0.1133], ["Si", 0.8333, 0.8333, 0.1133], ["Si", 0.6667, 1.0, 0.1133], ["Si", 0.8333, 0.3333, 0.1133], ["Si", 0.0, 0.6667, 0.1133], ["Si", 0.0, 0.1667, 0.1133], ["C", 0.1667, 0.6667, 0.1275], ["C", 0.3333, 0.0, 0.1275], ["C", 0.1667, 0.1667, 0.1275], ["C", 0.3333, 0.5, 0.1275], ["C", 0.5, 0.8333, 0.1275], ["C", 0.5, 0.3333, 0.1275], ["C", 0.6667, 0.6667, 0.1275], ["C", 0.8333, 0.0, 0.1275], ["C", 0.6667, 0.1667, 0.1275], ["C", 0.8333, 0.5, 0.1275], ["C", 0.0, 0.8333, 0.1275], ["C", 0.0, 0.3333, 0.1275], ["Si", 0.1667, 0.6667, 0.17], ["Si", 0.3333, 0.0, 0.17], ["Si", 0.1667, 0.1667, 0.17], ["Si", 0.3333, 0.5, 0.17], ["Si", 0.5, 0.8333, 0.17], ["Si", 0.5, 0.3333, 0.17], ["Si", 0.6667, 0.6667, 0.17], ["Si", 0.8333, 0.0, 0.17], ["Si", 0.6667, 0.1667, 0.17], ["Si", 0.8333, 0.5, 0.17], ["Si", 0.0, 0.8333, 0.17], ["Si", 0.0, 0.3333, 0.17], ["C", 1.0, 0.5, 0.184], ["C", 0.1667, 0.8333, 0.184], ["C", 0.0, 0.0, 0.184], ["C", 0.1667, 0.3333, 0.184], ["C", 0.3333, 0.6667, 0.184], ["C", 0.3333, 0.1667, 0.184], ["C", 0.5, 0.5, 0.184], ["C", 0.6667, 0.8333, 0.184], ["C", 0.5, 1.0, 0.184], ["C", 0.6667, 0.3333, 0.184], ["C", 0.8333, 0.6667, 0.184], ["C", 0.8333, 0.1667, 0.184], ["Si", 1.0, 0.5, 0.2266], ["Si", 0.1667, 0.8333, 0.2266], ["Si", 0.0, 0.0, 0.2266], ["Si", 0.1667, 0.3333, 0.2266], ["Si", 0.3333, 0.6667, 0.2266], ["Si", 0.3333, 0.1667, 0.2266], ["Si", 0.5, 0.5, 0.2266], ["Si", 0.6667, 0.8333, 0.2266], ["Si", 0.5, 1.0, 0.2266], ["Si", 0.6667, 0.3333, 0.2266], ["Si", 0.8333, 0.6667, 0.2266], ["Si", 0.8333, 0.1667, 0.2266], ["C", 0.1667, 0.6667, 0.2408], ["C", 0.3333, 0.0, 0.2408], ["C", 0.1667, 0.1667, 0.2408], ["C", 0.3333, 0.5, 0.2408], ["C", 0.5, 0.8333, 0.2408], ["C", 0.5, 0.3333, 0.2408], ["C", 0.6667, 0.6667, 0.2408], ["C", 0.8333, 0.0, 0.2408], ["C", 0.6667, 0.1667, 0.2408], ["C", 0.8333, 0.5, 0.2408], ["C", 0.0, 0.8333, 0.2408], ["C", 0.0, 0.3333, 0.2408], ["H", 0.1667, 0.6667, 0.2649], ["H", 0.3333, 0.0, 0.2649], ["H", 0.1667, 0.1667, 0.2649], ["H", 0.3333, 0.5, 0.2649], ["H", 0.5, 0.8333, 0.2649], ["H", 0.5, 0.3333, 0.2649], ["H", 0.6667, 0.6667, 0.2649], ["H", 0.8333, 0.0, 0.2649], ["H", 0.6667, 0.1667, 0.2649], ["H", 0.8333, 0.5, 0.2649], ["H", 0.0, 0.8333, 0.2649], ["H", 0.0, 0.3333, 0.2649], ["Ga", 0.1746, 0.1918, 0.9393], ["Ga", 0.9659, 0.9581, 0.8191], ["O", 0.9883, 0.8345, 0.7452], ["O", 0.3216, 0.3277, 0.6987], ["Ga", 0.8423, 0.0181, 0.9331], ["Ga", 0.6612, 0.3586, 0.6912], ["O", 0.1421, 0.4768, 0.8229], ["O", 0.927, 0.9349, 0.859], ["O", 0.3814, 0.9284, 0.8092], ["Ga", 0.9784, 0.3543, 0.6791], ["O", 0.5135, 0.686, 0.9135], ["Ga", 0.9904, 0.4221, 0.8892], ["O", 0.8195, 0.7827, 0.8067], ["O", 0.154, 0.0042, 0.919], ["O", 0.489, 0.1671, 0.9147], ["O", 0.3236, 0.5702, 0.7609], ["O", 0.3413, 0.3383, 0.9151], ["O", 0.3265, 0.68, 0.9615], ["Ga", 0.6929, 0.8864, 0.7378], ["O", 0.824, 0.8299, 0.9187], ["Ga", 0.1615, 0.5179, 0.7376], ["O", 0.4059, 0.2086, 0.824], ["O", 0.9973, 0.9929, 0.9636], ["O", 0.6784, 0.2221, 0.7529], ["O", 0.8033, 0.8416, 0.7015], ["O", 0.7042, 0.5402, 0.7023], ["O", 0.0598, 0.6756, 0.7997], ["O", 0.1931, 0.0398, 0.7055], ["O", 0.1581, 0.4591, 0.699], ["Ga", 0.323, 0.552, 0.8045], ["O", 0.0013, 0.0168, 0.6525], ["O", 0.8224, 0.6814, 0.6525], ["O", 0.9988, 0.5027, 0.6535], ["O", 0.8218, 0.336, 0.8108], ["O", 0.3128, 0.3718, 0.8083], ["Ga", 0.0862, 0.0525, 0.8825], ["O", 0.6682, 0.3522, 0.9621], ["O", 0.9935, 0.1491, 0.8095], ["O", 0.9194, 0.5149, 0.8622], ["O", 0.2371, 0.9838, 0.8697], ["Ga", 0.7733, 0.1916, 0.8404], ["O", 0.091, 0.6397, 0.7328], ["La", 0.975, 0.6943, 0.695], ["Ga", 0.1662, 0.6715, 0.9366], ["O", 0.1496, 0.9981, 0.8059], ["O", 0.4999, 0.1871, 0.7053], ["Ga", 0.9833, 0.5165, 0.8224], ["O", 0.8289, 0.3492, 0.9139], ["O", 0.6526, 0.8254, 0.9631], ["La", 0.6052, 0.3317, 0.791], ["O", 0.4891, 0.7162, 0.8147], ["Ga", 0.8362, 0.0044, 0.6777], ["Ga", 0.5538, 0.0586, 0.7301], ["Ga", 0.9873, 0.1971, 0.7701], ["O", 0.4813, 0.9869, 0.6536], ["O", 0.4017, 0.5235, 0.8634], ["Ga", 0.8493, 0.3977, 0.7466], ["O", 0.6587, 0.2269, 0.8668], ["O", 0.5043, 0.5239, 0.6534], ["O", 0.1734, 0.8461, 0.6558], ["O", 0.17, 0.5226, 0.9068], ["Ga", 0.485, 0.8413, 0.6802], ["O", 0.5245, 0.5081, 0.9616], ["O", 0.6678, 0.9962, 0.9116], ["Ga", 0.2658, 0.1896, 0.7892], ["O", 0.8554, 0.1787, 0.6552], ["O", 0.3306, 0.8296, 0.9142], ["Ga", 0.3326, 0.4922, 0.6785], ["La", 0.2057, 0.8399, 0.7674], ["O", 0.8267, 0.6664, 0.9632], ["O", 0.615, 0.4737, 0.8457], ["O", 0.9962, 0.6675, 0.9188], ["O", 0.6637, 0.3271, 0.6521], ["O", 0.1502, 0.1857, 0.756], ["Ga", 0.3661, 0.2313, 0.7282], ["Ga", 0.3041, 0.0113, 0.8327], ["O", 0.3651, 0.1254, 0.7627], ["Ga", 0.0235, 0.0167, 0.7307], ["Ga", 0.3176, 0.9919, 0.9079], ["Ga", 0.1008, 0.2949, 0.8381], ["O", 0.3369, 0.1907, 0.9628], ["O", 0.1629, 0.3261, 0.9629], ["Ga", 0.3318, 0.0097, 0.679], ["O", 0.6732, 0.4883, 0.9116], ["O", 0.177, 0.3361, 0.6519], ["Ga", 0.6661, 0.6663, 0.6796], ["O", 0.1493, 0.8236, 0.9631], ["O", 0.8476, 0.3843, 0.7041], ["Ga", 0.484, 0.5651, 0.7419], ["O", 0.6561, 0.9802, 0.7042], ["O", 0.5041, 0.9891, 0.9621], ["O", 0.9998, 0.1391, 0.701], ["O", 0.3533, 0.6732, 0.6551], ["Ga", 0.6601, 0.6766, 0.9386], ["O", 0.0163, 0.1376, 0.9116], ["O", 0.8687, 0.018, 0.7539], ["Ga", 0.5384, 0.9031, 0.8025], ["Ga", 0.4991, 0.3334, 0.9366], ["Ga", 0.4004, 0.3602, 0.8478], ["Ga", 0.8273, 0.7113, 0.7696], ["Ga", 0.1665, 0.1716, 0.6769], ["O", 0.6873, 0.0004, 0.8292], ["Ga", 0.341, 0.5084, 0.9037], ["O", 0.948, 0.269, 0.8624], ["O", 0.6636, 0.846, 0.6536], ["O", 0.3147, 0.1495, 0.6528], ["Ga", 0.4951, 0.8443, 0.9363], ["La", 0.6539, 0.7412, 0.8572], ["O", 0.4755, 0.3984, 0.7526], ["Ga", 0.6617, 0.1659, 0.9086], ["O", 0.8336, 0.1442, 0.9614], ["O", 0.0008, 0.3661, 0.7575], ["O", 0.4865, 0.6474, 0.703], ["O", 0.0003, 0.5145, 0.9629], ["Ga", 0.9949, 0.8308, 0.9384], ["O", 0.1999, 0.2236, 0.859], ["O", 0.6599, 0.713, 0.7546], ["O", 0.7983, 0.5254, 0.7637], ["Ga", 0.7188, 0.4292, 0.8737], ["O", 0.381, 0.9039, 0.7077], ["O", 0.5524, 0.9194, 0.7599], ["Ga", 0.8374, 0.5017, 0.9391]]}, "structure_after_r2scan": {"lattice_angstrom": [[9.228, 5.328, 0.0], [-9.228, 5.328, 0.0], [0.0, 0.0, 44.443]], "sites_fractional": [["Si", 0.0, 0.5031, 0.6169], ["Si", 0.1679, 0.8365, 0.6184], ["Si", 0.0005, 0.0017, 0.6159], ["Si", 0.1686, 0.3344, 0.615], ["Si", 0.3356, 0.6692, 0.6177], ["Si", 0.332, 0.1657, 0.6161], ["Si", 0.5015, 0.5039, 0.6165], ["Si", 0.6654, 0.8366, 0.6159], ["Si", 0.4984, 0.0007, 0.6165], ["Si", 0.6667, 0.3347, 0.6167], ["Si", 0.8317, 0.6701, 0.6164], ["Si", 0.8367, 0.1707, 0.6173], ["C", 0.1685, 0.6697, 0.6039], ["C", 0.3333, 0.0009, 0.6024], ["C", 0.1669, 0.1674, 0.6018], ["C", 0.3342, 0.5028, 0.6026], ["C", 0.4992, 0.8349, 0.6025], ["C", 0.4992, 0.335, 0.6031], ["C", 0.6661, 0.67, 0.6022], ["C", 0.8333, 0.0024, 0.6028], ["C", 0.6679, 0.1671, 0.6033], ["C", 0.8335, 0.5029, 0.6028], ["C", 0.0015, 0.835, 0.603], ["C", 0.0011, 0.3362, 0.6028], ["Si", 0.1671, 0.6675, 0.5606], ["Si", 0.333, 0.9997, 0.56], ["Si", 0.1668, 0.1665, 0.5596], ["Si", 0.3336, 0.5008, 0.56], ["Si", 0.4995, 0.8333, 0.56], ["Si", 0.4997, 0.3336, 0.5602], ["Si", 0.6664, 0.6671, 0.5598], ["Si", 0.833, 0.0004, 0.56], ["Si", 0.667, 0.1664, 0.5603], ["Si", 0.8334, 0.5006, 0.5602], ["Si", 0.0006, 0.8334, 0.5603], ["Si", 0.9997, 0.3337, 0.56], ["C", 0.1667, 0.5, 0.5459], ["C", 0.3333, 0.8333, 0.5459], ["C", 0.1667, 1.0, 0.5459], ["C", 0.3333, 0.3333, 0.5459], ["C", 0.5, 0.6667, 0.5459], ["C", 0.5, 0.1667, 0.5459], ["C", 0.6667, 0.5, 0.5459], ["C", 0.8333, 0.8333, 0.5459], ["C", 0.6667, 1.0, 0.5459], ["C", 0.8333, 0.3333, 0.5459], ["C", 0.0, 0.6667, 0.5459], ["C", 0.0, 0.1667, 0.5459], ["Si", 0.1667, 0.5, 0.5033], ["Si", 0.3333, 0.8333, 0.5033], ["Si", 0.1667, 1.0, 0.5033], ["Si", 0.3333, 0.3333, 0.5033], ["Si", 0.5, 0.6667, 0.5033], ["Si", 0.5, 0.1667, 0.5033], ["Si", 0.6667, 0.5, 0.5033], ["Si", 0.8333, 0.8333, 0.5033], ["Si", 0.6667, 1.0, 0.5033], ["Si", 0.8333, 0.3333, 0.5033], ["Si", 0.0, 0.6667, 0.5033], ["Si", 0.0, 0.1667, 0.5033], ["C", 0.1667, 0.6667, 0.4891], ["C", 0.3333, 0.0, 0.4891], ["C", 0.1667, 0.1667, 0.4891], ["C", 0.3333, 0.5, 0.4891], ["C", 0.5, 0.8333, 0.4891], ["C", 0.5, 0.3333, 0.4891], ["C", 0.6667, 0.6667, 0.4891], ["C", 0.8333, 0.0, 0.4891], ["C", 0.6667, 0.1667, 0.4891], ["C", 0.8333, 0.5, 0.4891], ["C", 0.0, 0.8333, 0.4891], ["C", 0.0, 0.3333, 0.4891], ["Si", 0.1667, 0.6667, 0.4466], ["Si", 0.3333, 0.0, 0.4466], ["Si", 0.1667, 0.1667, 0.4466], ["Si", 0.3333, 0.5, 0.4466], ["Si", 0.5, 0.8333, 0.4466], ["Si", 0.5, 0.3333, 0.4466], ["Si", 0.6667, 0.6667, 0.4466], ["Si", 0.8333, 0.0, 0.4466], ["Si", 0.6667, 0.1667, 0.4466], ["Si", 0.8333, 0.5, 0.4466], ["Si", 0.0, 0.8333, 0.4466], ["Si", 0.0, 0.3333, 0.4466], ["C", 1.0, 0.5, 0.4326], ["C", 0.1667, 0.8333, 0.4326], ["C", 0.0, 0.0, 0.4326], ["C", 0.1667, 0.3333, 0.4326], ["C", 0.3333, 0.6667, 0.4326], ["C", 0.3333, 0.1667, 0.4326], ["C", 0.5, 0.5, 0.4326], ["C", 0.6667, 0.8333, 0.4326], ["C", 0.5, 1.0, 0.4326], ["C", 0.6667, 0.3333, 0.4326], ["C", 0.8333, 0.6667, 0.4326], ["C", 0.8333, 0.1667, 0.4326], ["Si", 1.0, 0.5, 0.39], ["Si", 0.1667, 0.8333, 0.39], ["Si", 0.0, 0.0, 0.39], ["Si", 0.1667, 0.3333, 0.39], ["Si", 0.3333, 0.6667, 0.39], ["Si", 0.3333, 0.1667, 0.39], ["Si", 0.5, 0.5, 0.39], ["Si", 0.6667, 0.8333, 0.39], ["Si", 0.5, 1.0, 0.39], ["Si", 0.6667, 0.3333, 0.39], ["Si", 0.8333, 0.6667, 0.39], ["Si", 0.8333, 0.1667, 0.39], ["C", 0.1667, 0.6667, 0.3758], ["C", 0.3333, 0.0, 0.3758], ["C", 0.1667, 0.1667, 0.3758], ["C", 0.3333, 0.5, 0.3758], ["C", 0.5, 0.8333, 0.3758], ["C", 0.5, 0.3333, 0.3758], ["C", 0.6667, 0.6667, 0.3758], ["C", 0.8333, 0.0, 0.3758], ["C", 0.6667, 0.1667, 0.3758], ["C", 0.8333, 0.5, 0.3758], ["C", 0.0, 0.8333, 0.3758], ["C", 0.0, 0.3333, 0.3758], ["H", 0.1667, 0.6667, 0.3517], ["H", 0.3333, 0.0, 0.3517], ["H", 0.1667, 0.1667, 0.3517], ["H", 0.3333, 0.5, 0.3517], ["H", 0.5, 0.8333, 0.3517], ["H", 0.5, 0.3333, 0.3517], ["H", 0.6667, 0.6667, 0.3517], ["H", 0.8333, 0.0, 0.3517], ["H", 0.6667, 0.1667, 0.3517], ["H", 0.8333, 0.5, 0.3517], ["H", 0.0, 0.8333, 0.3517], ["H", 0.0, 0.3333, 0.3517], ["Si", 0.0003, 0.4992, 0.0002], ["Si", 0.1648, 0.8314, 0.0002], ["Si", 0.9979, 0.9971, 0.0011], ["Si", 0.1647, 0.3308, 0.9993], ["Si", 0.3314, 0.6667, 0.9993], ["Si", 0.3326, 0.1678, 0.0001], ["Si", 0.5021, 0.4996, 0.9994], ["Si", 0.6634, 0.8318, 0.0011], ["Si", 0.5004, 0.9976, 0.9986], ["Si", 0.6662, 0.3327, 0.9999], ["Si", 0.832, 0.665, 0.0014], ["Si", 0.8334, 0.1615, 0.998], ["C", 0.1664, 0.6657, 0.0143], ["C", 0.3333, 0.9999, 0.013], ["C", 0.1651, 0.1646, 0.0144], ["C", 0.334, 0.4998, 0.0126], ["C", 0.4978, 0.8314, 0.0143], ["C", 0.5001, 0.333, 0.014], ["C", 0.6658, 0.6659, 0.0143], ["C", 0.8315, 0.997, 0.0144], ["C", 0.6673, 0.1659, 0.0127], ["C", 0.8327, 0.4986, 0.0142], ["C", 0.9988, 0.8313, 0.0146], ["C", 0.9983, 0.3314, 0.0133], ["Si", 0.1669, 0.6664, 0.0565], ["Si", 0.3335, 1.0, 0.056], ["Si", 0.1663, 0.1662, 0.0566], ["Si", 0.3336, 0.5001, 0.0559], ["Si", 0.4993, 0.8329, 0.0565], ["Si", 0.4999, 0.3332, 0.0565], ["Si", 0.6662, 0.6664, 0.0568], ["Si", 0.8329, 0.9997, 0.0566], ["Si", 0.667, 0.1665, 0.0558], ["Si", 0.8332, 0.4994, 0.0567], ["Si", 0.9998, 0.8329, 0.0569], ["Si", 0.9993, 0.3326, 0.056], ["C", 0.1667, 0.5, 0.0707], ["C", 0.3333, 0.8333, 0.0707], ["C", 0.1667, 1.0, 0.0707], ["C", 0.3333, 0.3333, 0.0707], ["C", 0.5, 0.6667, 0.0707], ["C", 0.5, 0.1667, 0.0707], ["C", 0.6667, 0.5, 0.0707], ["C", 0.8333, 0.8333, 0.0707], ["C", 0.6667, 1.0, 0.0707], ["C", 0.8333, 0.3333, 0.0707], ["C", 0.0, 0.6667, 0.0707], ["C", 0.0, 0.1667, 0.0707], ["Si", 0.1667, 0.5, 0.1133], ["Si", 0.3333, 0.8333, 0.1133], ["Si", 0.1667, 1.0, 0.1133], ["Si", 0.3333, 0.3333, 0.1133], ["Si", 0.5, 0.6667, 0.1133], ["Si", 0.5, 0.1667, 0.1133], ["Si", 0.6667, 0.5, 0.1133], ["Si", 0.8333, 0.8333, 0.1133], ["Si", 0.6667, 1.0, 0.1133], ["Si", 0.8333, 0.3333, 0.1133], ["Si", 0.0, 0.6667, 0.1133], ["Si", 0.0, 0.1667, 0.1133], ["C", 0.1667, 0.6667, 0.1275], ["C", 0.3333, 0.0, 0.1275], ["C", 0.1667, 0.1667, 0.1275], ["C", 0.3333, 0.5, 0.1275], ["C", 0.5, 0.8333, 0.1275], ["C", 0.5, 0.3333, 0.1275], ["C", 0.6667, 0.6667, 0.1275], ["C", 0.8333, 0.0, 0.1275], ["C", 0.6667, 0.1667, 0.1275], ["C", 0.8333, 0.5, 0.1275], ["C", 0.0, 0.8333, 0.1275], ["C", 0.0, 0.3333, 0.1275], ["Si", 0.1667, 0.6667, 0.17], ["Si", 0.3333, 0.0, 0.17], ["Si", 0.1667, 0.1667, 0.17], ["Si", 0.3333, 0.5, 0.17], ["Si", 0.5, 0.8333, 0.17], ["Si", 0.5, 0.3333, 0.17], ["Si", 0.6667, 0.6667, 0.17], ["Si", 0.8333, 0.0, 0.17], ["Si", 0.6667, 0.1667, 0.17], ["Si", 0.8333, 0.5, 0.17], ["Si", 0.0, 0.8333, 0.17], ["Si", 0.0, 0.3333, 0.17], ["C", 1.0, 0.5, 0.184], ["C", 0.1667, 0.8333, 0.184], ["C", 0.0, 0.0, 0.184], ["C", 0.1667, 0.3333, 0.184], ["C", 0.3333, 0.6667, 0.184], ["C", 0.3333, 0.1667, 0.184], ["C", 0.5, 0.5, 0.184], ["C", 0.6667, 0.8333, 0.184], ["C", 0.5, 1.0, 0.184], ["C", 0.6667, 0.3333, 0.184], ["C", 0.8333, 0.6667, 0.184], ["C", 0.8333, 0.1667, 0.184], ["Si", 1.0, 0.5, 0.2266], ["Si", 0.1667, 0.8333, 0.2266], ["Si", 0.0, 0.0, 0.2266], ["Si", 0.1667, 0.3333, 0.2266], ["Si", 0.3333, 0.6667, 0.2266], ["Si", 0.3333, 0.1667, 0.2266], ["Si", 0.5, 0.5, 0.2266], ["Si", 0.6667, 0.8333, 0.2266], ["Si", 0.5, 1.0, 0.2266], ["Si", 0.6667, 0.3333, 0.2266], ["Si", 0.8333, 0.6667, 0.2266], ["Si", 0.8333, 0.1667, 0.2266], ["C", 0.1667, 0.6667, 0.2408], ["C", 0.3333, 0.0, 0.2408], ["C", 0.1667, 0.1667, 0.2408], ["C", 0.3333, 0.5, 0.2408], ["C", 0.5, 0.8333, 0.2408], ["C", 0.5, 0.3333, 0.2408], ["C", 0.6667, 0.6667, 0.2408], ["C", 0.8333, 0.0, 0.2408], ["C", 0.6667, 0.1667, 0.2408], ["C", 0.8333, 0.5, 0.2408], ["C", 0.0, 0.8333, 0.2408], ["C", 0.0, 0.3333, 0.2408], ["H", 0.1667, 0.6667, 0.2649], ["H", 0.3333, 0.0, 0.2649], ["H", 0.1667, 0.1667, 0.2649], ["H", 0.3333, 0.5, 0.2649], ["H", 0.5, 0.8333, 0.2649], ["H", 0.5, 0.3333, 0.2649], ["H", 0.6667, 0.6667, 0.2649], ["H", 0.8333, 0.0, 0.2649], ["H", 0.6667, 0.1667, 0.2649], ["H", 0.8333, 0.5, 0.2649], ["H", 0.0, 0.8333, 0.2649], ["H", 0.0, 0.3333, 0.2649], ["Ga", 0.1757, 0.19, 0.9397], ["Ga", 0.9659, 0.9463, 0.8195], ["O", 0.9882, 0.8265, 0.7449], ["O", 0.3188, 0.3229, 0.6993], ["Ga", 0.8439, 0.0143, 0.9341], ["Ga", 0.6622, 0.354, 0.6914], ["O", 0.1415, 0.4608, 0.8233], ["O", 0.9271, 0.9261, 0.8594], ["O", 0.3824, 0.9205, 0.809], ["Ga", 0.9783, 0.3512, 0.6785], ["O", 0.5138, 0.6806, 0.9138], ["Ga", 0.9906, 0.4126, 0.8902], ["O", 0.8217, 0.7717, 0.8067], ["O", 0.1547, 0.999, 0.9194], ["O", 0.4886, 0.1621, 0.9155], ["O", 0.3221, 0.5595, 0.7611], ["O", 0.3421, 0.3345, 0.9156], ["O", 0.3268, 0.6779, 0.9619], ["Ga", 0.6918, 0.878, 0.7372], ["O", 0.8241, 0.8261, 0.9193], ["Ga", 0.1596, 0.5061, 0.738], ["O", 0.4074, 0.1972, 0.8248], ["O", 0.9964, 0.9898, 0.9638], ["O", 0.6802, 0.2163, 0.7529], ["O", 0.7971, 0.8349, 0.7019], ["O", 0.7068, 0.5358, 0.7027], ["O", 0.0695, 0.6641, 0.8005], ["O", 0.1961, 0.0372, 0.706], ["O", 0.1562, 0.4533, 0.6989], ["Ga", 0.3224, 0.5398, 0.8046], ["O", 0.0001, 0.013, 0.6528], ["O", 0.8226, 0.6794, 0.6529], ["O", 0.9991, 0.5021, 0.6538], ["O", 0.8201, 0.3248, 0.8117], ["O", 0.3248, 0.3662, 0.8081], ["Ga", 0.0854, 0.0445, 0.8832], ["O", 0.668, 0.3495, 0.9625], ["O", 0.9925, 0.1377, 0.8102], ["O", 0.9207, 0.5041, 0.8626], ["O", 0.2366, 0.9733, 0.8701], ["Ga", 0.7706, 0.1809, 0.8414], ["O", 0.0863, 0.6268, 0.7336], ["La", 0.9793, 0.6855, 0.6938], ["Ga", 0.166, 0.6679, 0.9372], ["O", 0.1502, 0.9884, 0.8065], ["O", 0.501, 0.1823, 0.7052], ["Ga", 0.9843, 0.5043, 0.8229], ["O", 0.8302, 0.3428, 0.9149], ["O", 0.6518, 0.8222, 0.9635], ["La", 0.6041, 0.3224, 0.7913], ["O", 0.4857, 0.7067, 0.8151], ["Ga", 0.836, 0.9991, 0.6776], ["Ga", 0.5559, 0.0533, 0.7299], ["Ga", 0.9829, 0.1861, 0.7709], ["O", 0.4801, 0.9854, 0.6536], ["O", 0.4065, 0.5168, 0.8638], ["Ga", 0.8514, 0.3935, 0.7466], ["O", 0.6592, 0.2181, 0.8681], ["O", 0.5041, 0.5207, 0.6537], ["O", 0.1721, 0.8427, 0.6559], ["O", 0.171, 0.516, 0.9071], ["Ga", 0.4868, 0.841, 0.6793], ["O", 0.5258, 0.5053, 0.9619], ["O", 0.6679, 0.9912, 0.9129], ["Ga", 0.2649, 0.1791, 0.7897], ["O", 0.856, 0.1761, 0.6554], ["O", 0.331, 0.8246, 0.9149], ["Ga", 0.3319, 0.4876, 0.6784], ["La", 0.2057, 0.8302, 0.7678], ["O", 0.8271, 0.6636, 0.9634], ["O", 0.6158, 0.4625, 0.8459], ["O", 0.9963, 0.663, 0.919], ["O", 0.6642, 0.3251, 0.6523], ["O", 0.1469, 0.176, 0.7572], ["Ga", 0.3668, 0.2247, 0.7281], ["Ga", 0.3042, 0.0003, 0.8331], ["O", 0.3641, 0.1177, 0.7628], ["Ga", 0.0241, 0.0102, 0.7312], ["Ga", 0.3183, 0.987, 0.9083], ["Ga", 0.0953, 0.2805, 0.8394], ["O", 0.3362, 0.1886, 0.9631], ["O", 0.1624, 0.3232, 0.9632], ["Ga", 0.3326, 0.0068, 0.6788], ["O", 0.6744, 0.4804, 0.9117], ["O", 0.1767, 0.3326, 0.6522], ["Ga", 0.6655, 0.6591, 0.6799], ["O", 0.1484, 0.8199, 0.9633], ["O", 0.8482, 0.3794, 0.7042], ["Ga", 0.4833, 0.5563, 0.7416], ["O", 0.6551, 0.9767, 0.7042], ["O", 0.5038, 0.9869, 0.9625], ["O", 0.9987, 0.1303, 0.7016], ["O", 0.353, 0.6708, 0.6554], ["Ga", 0.6604, 0.6746, 0.9394], ["O", 0.017, 0.1328, 0.912], ["O", 0.8662, 0.0077, 0.7544], ["Ga", 0.5379, 0.8932, 0.8024], ["Ga", 0.4996, 0.3294, 0.9372], ["Ga", 0.4026, 0.3519, 0.8479], ["Ga", 0.8251, 0.7035, 0.7689], ["Ga", 0.1658, 0.1671, 0.677], ["O", 0.6834, 0.9899, 0.83], ["Ga", 0.3426, 0.5037, 0.9039], ["O", 0.9448, 0.2568, 0.8636], ["O", 0.6627, 0.8463, 0.6538], ["O", 0.3132, 0.1461, 0.653], ["Ga", 0.4951, 0.8406, 0.9374], ["La", 0.6511, 0.7338, 0.8577], ["O", 0.4787, 0.3915, 0.752], ["Ga", 0.6615, 0.1602, 0.9102], ["O", 0.8335, 0.141, 0.9619], ["O", 0.9991, 0.3562, 0.758], ["O", 0.4857, 0.6393, 0.7033], ["O", 0.0005, 0.5122, 0.9632], ["Ga", 0.9948, 0.8261, 0.9388], ["O", 0.2014, 0.2166, 0.8596], ["O", 0.6568, 0.7053, 0.7552], ["O", 0.8001, 0.5183, 0.7652], ["Ga", 0.7198, 0.4204, 0.8742], ["O", 0.3802, 0.8988, 0.7076], ["O", 0.5526, 0.9132, 0.7599], ["Ga", 0.8376, 0.4974, 0.9395]]}, "definitions": "The barrier for holes is the channel's valence edge less the insulator's, and that for electrons is the insulator's conduction edge less the channel's. By our own rule, the glass's valence edge passes over one filled level for every 20 anions, which in oxides usually puts it 0.2 to 0.7 eV under the highest, and with nitrogen can put it further. Its conduction edge passes over up to as many empty levels that are spread over fewer than ten atoms.", "run_times": ["r²SCAN and HSE06 on the channel's crystal (8 atoms): 8 s on 16 vCPUs (Intel Xeon).", "melt, quench and vibrations of the glass with PET-MAD, 6 runs (120 atoms): 1,755 to 3,401 s each on 4 vCPUs (AMD EPYC, Intel Xeon).", "r²SCAN relaxation of the glass in the DFT code, 6 runs (120 atoms): 153 to 1,069 s each on 16 vCPUs (AMD EPYC, Intel Xeon).", "levels of the glass in the DFT code, once with HSE06 and twice with dielectric-dependent PBE0, 6 runs (120 atoms): 466 to 1,657 s each on 16 vCPUs (AMD EPYC, Intel Xeon).", "melt and quench of the insulator on the channel with PET-MAD, 10 runs (290 atoms): 1,065 to 2,016 s each on 16 vCPUs (AMD EPYC).", "r²SCAN relaxation of the stack in the DFT code, 10 runs (386 atoms): 234 to 537 s each on 16 vCPUs (Intel Xeon)."]}